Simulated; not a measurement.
{"formula": "GaV2S4", "space_group": "Imm2", "property": "band gap", "method": {"name": "HSE06, without phonons or spin–orbit coupling", "program": "dft", "known_error": "In our tests on 44 magnetic insulators of 3d metals, HSE06 missed the measured gap, mostly an edge of absorption, by 0.7 eV on average, and was usually too wide."}, "notes": ["Whether the gap is direct is judged in the zone of the magnetic cell, which is twice as large as the crystal's primitive cell and folds its bands.", "HSE06 can open a false gap in a magnetic chalcogenide, pnictide or intermetallic compound of V, Cr, Fe, Co or Ni that is really a metal, or make a real gap far too wide: in one of our tests three times the measured one.", "The remaining notes are on the crystal's structure and ground state.", "r²SCAN can give a metal moments that are too large, or that the real one lacks, and can choose the wrong order."], "caution": "The crystal's structure or ground state is in some doubt; see the notes after the results.", "values": {"band_gap_eV": 0.58, "gap_type": "indirect", "least_direct_gap_eV": 0.86}, "structure": {"cell": {"a": 3.221, "b": 14.746, "c": 5.581}, "sites": [["Ga", "2a", 0, 0, 0], ["V", "4d", 0, 0.2506, 0.0258], ["S", "4d", 0, 0.1507, 0.6936], ["S", "4d", 0, 0.3488, 0.6925]], "relaxed_in": "r²SCAN", "starting_structure": "a guess, made by putting other elements into a structure that a learned potential had relaxed, and scaling its cell"}, "ground_state": {"method": "r²SCAN", "program": "dft", "energy_above_hull_meV_per_atom": 239, "band_gap_eV": 0.0, "magnetic_order": "antiferromagnetic"}, "notes_on_the_results": {"notes": ["The structure was relaxed as a metal's, since r²SCAN leaves it no gap.", "The remaining notes are on the crystal's structure and ground state.", "In its magnetic order, a distortion shifts atoms by up to 0.03 Å, which is averaged out in the structure that is given.", "The ground state's bands, in r²SCAN, touch or overlap only slightly, and that functional can close a real gap."]}, "run_times": {"this_property": ["HSE06 single point with band energies, 2 runs (14 atoms, 60 k-points, spin-polarised): 69 s (bands at 5 k-points) and 91 s (bands at 6 k-points) on 16 vCPUs (AMD EPYC).", "PBEsol+U single point, 7 runs (14 atoms, 15 k-points, spin-polarised): 11 to 23 s each on 4 vCPUs (AMD EPYC), summing to 1.8 min.", "PBEsol+U search for the lowest filling of the orbitals (14 atoms, 15 k-points, spin-polarised, light settings): 2.8 min on 4 vCPUs (AMD EPYC).", "PBEsol+U single point (14 atoms, 15 k-points, spin-polarised): 15 s on 4 vCPUs (AMD EPYC).", "HSE06 single point (14 atoms, 60 k-points, spin-polarised): 44 s on 16 vCPUs (AMD EPYC).", "Together these used 74 vCPU-minutes."]}}